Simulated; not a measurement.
{"formula": "Tl4HfS4", "space_group": "P-1", "property": "relaxed structure and formation energy", "method": {"name": "r²SCAN+rVV10", "program": "our DFT code"}, "notes": ["A learned potential took the relaxation's first steps, and DFT finished it. No distortion of lower symmetry was looked for, except any that an order of spins or orbitals brings, so the crystal may be unstable against one.", "The values with spin–orbit coupling rest on a further run, with no atom moved. All the others leave it out. In our tests on six compounds, our DFT code and VASP differed by 0.01 eV per atom on average in the coupling's effect on the formation energy.", "The hull is built from a list of measured and predicted phases of these elements, in the same method. Most of those were relaxed by a learned potential and then loosely by DFT, which in a few left the potential's cell as it was.", "In our tests the cohesive energies of 22 transition metals missed by 0.4 eV per atom on average, and a compound carries its elements' errors in proportion.", "Without spin–orbit coupling, which lowers free atoms of Tl, Pb, Bi and Po, the cohesive energy is too high.", "A label such as Tl1 counts that element's sites, in the structure's order.", "The formation energy is relative to hcp Tl, hcp Hf and orthorhombic S₈.", "The gap in r²SCAN+rVV10 is typically 20 to 30% too narrow, by our tests.", "With spin–orbit coupling a gap in r²SCAN+rVV10 is usually too narrow, so it needn't be nearer the real one than the gap without."], "caution": "Some of these results are doubtful; see the notes after them.", "structure": {"cell": {"a": 9.028, "b": 9.024, "c": 15.434, "alpha": 103.79, "beta": 104.84, "gamma": 90.17}, "sites": [["Tl", "2i", 0.0529, 0.5814, 0.8006], ["Tl", "2i", 0.2205, 0.2248, 0.4003], ["Tl", "2i", 0.2247, 0.5869, 0.5977], ["Tl", "2i", 0.2289, 0.9471, 0.7959], ["Tl", "2i", 0.2292, 0.4007, 0.9931], ["Tl", "2i", 0.3789, 0.595, 0.3916], ["Tl", "2i", 0.3912, 0.206, 0.1937], ["Tl", "2i", 0.3947, 0.7797, 0.9995], ["Tl", "2i", 0.4156, 0.9599, 0.5988], ["Tl", "2i", 0.4207, 0.4008, 0.7996], ["Hf", "1a", 0, 0, 0], ["Hf", "2i", 0.0174, 0.1808, 0.5996], ["Hf", "2i", 0.1717, 0.8097, 0.199], ["S", "2i", 0.0592, 0.5523, 0.4031], ["S", "2i", 0.0674, 0.8936, 0.5779], ["S", "2i", 0.0708, 0.7332, 0.021], ["S", "2i", 0.0871, 0.0818, 0.178], ["S", "2i", 0.0973, 0.2342, 0.7765], ["S", "2i", 0.2353, 0.5387, 0.1947], ["S", "2i", 0.2499, 0.887, 0.3771], ["S", "2i", 0.2727, 0.0709, 0.997], ["S", "2i", 0.2886, 0.2495, 0.6034], ["S", "2i", 0.44, 0.881, 0.1971]], "relaxed_in": "r²SCAN+rVV10", "before_relaxation": {"source": "a measured one from the Crystallography Open Database", "space_group": "P-1", "cell": {"a": 9.032, "b": 9.035, "c": 15.448, "alpha": 103.77, "beta": 104.76, "gamma": 90.13}, "sites": [["Tl", "2i", 0.0518, 0.5799, 0.8004], ["Tl", "2i", 0.2202, 0.2243, 0.4007], ["Tl", "2i", 0.2242, 0.5868, 0.598], ["Tl", "2i", 0.228, 0.9465, 0.7956], ["Tl", "2i", 0.2289, 0.3999, 0.9928], ["Tl", "2i", 0.3776, 0.595, 0.3911], ["Tl", "2i", 0.3909, 0.205, 0.1929], ["Tl", "2i", 0.3932, 0.7793, 0.9992], ["Tl", "2i", 0.4151, 0.9606, 0.5988], ["Tl", "2i", 0.4209, 0.4008, 0.7998], ["Hf", "1a", 0, 0, 0], ["Hf", "2i", 0.0177, 0.1807, 0.5996], ["Hf", "2i", 0.1716, 0.8099, 0.1989], ["S", "2i", 0.0582, 0.5528, 0.4029], ["S", "2i", 0.0662, 0.8943, 0.5771], ["S", "2i", 0.0712, 0.7321, 0.0214], ["S", "2i", 0.0874, 0.0812, 0.1779], ["S", "2i", 0.0964, 0.2349, 0.7764], ["S", "2i", 0.2348, 0.5374, 0.1946], ["S", "2i", 0.2492, 0.8878, 0.3768], ["S", "2i", 0.2728, 0.07, 0.997], ["S", "2i", 0.2886, 0.2507, 0.6034], ["S", "2i", 0.4399, 0.8807, 0.1967]]}}, "values": {"formation_energy_eV_per_atom": -0.945, "energy_above_hull_meV_per_atom": 0, "cohesive_energy_eV_per_atom": 4.1, "band_gap_eV": 1.76, "gap_is_direct": false, "least_direct_gap_eV": 1.85, "density_g_per_cm3": 7.93, "volume_Å3_per_atom": 26.17, "magnetic_order": "none", "formation_energy_with_spin_orbit_eV_per_atom": -0.888, "band_gap_with_spin_orbit_eV": 1.63, "least_direct_gap_with_spin_orbit_eV": 1.72, "dimensions_of_bonding": 3, "is_polar": false, "nearest_neighbours_Å": {"Hf–S": 2.5, "Tl–S": 2.84}, "neighbours": {"Tl1 and Tl4": "5 S at 2.84 to 3.33 Å and 5 Tl at 3.68 to 3.89 Å", "Tl2": "5 S at 2.93 to 3.29 Å and 2 Tl at 3.67 and 3.69 Å", "Tl3 and Tl10": "4 S at 2.85 to 3.18 Å [TlS₄, all to one side, with angles of 71 to 165°]", "Tl5": "5 S at 2.90 to 3.31 Å and 6 Tl at 3.70 to 3.94 Å", "Tl6 and Tl7": "4 S at 2.89 to 3.32 Å and 1 Tl at 3.67 to 3.68 Å [TlS₄, all to one side, with angles of 76 to 163°]", "Tl8": "4 S at 2.86 to 3.27 Å and 5 Tl at 3.70 to 3.85 Å", "Tl9": "5 S at 2.85 to 3.27 Å and 4 Tl at 3.69 to 3.87 Å", "Hf1, Hf2 and Hf3": "6 S at 2.50 to 2.64 Å [HfS₆ octahedron, angles 82 to 96°]", "S1, S6, S8, S9 and S10": "1 Hf at 2.50 to 2.56 Å and 5 Tl at 2.84 to 3.33 Å", "S2, S3, S4, S5 and S7": "2 Hf at 2.56 to 2.64 Å and 4 Tl at 2.89 to 3.31 Å"}, "shortest_distances_of_other_pairs_Å": {"Hf–Hf": 3.86}, "lowest_mixture_of_other_formulas": [{"formula": "Tl2HfS3", "space_group": "P2_1/m", "share_of_atoms": 0.667, "formation_energy_eV_per_atom": -1.174, "structure_is_by_analogy": true}, {"formula": "Tl2S", "space_group": "P3", "share_of_atoms": 0.333, "formation_energy_eV_per_atom": -0.418, "structure_is_from": "the Materials Project"}], "energy_above_that_mixture_meV_per_atom": -24}, "measured": ["Measured at an unlisted temperature: a = 9.032 Å, b = 9.035 Å, c = 15.448 Å, α = 103.77°, β = 104.76° and γ = 90.13° (Sankar et al., Inorganic Chemistry, 2010; COD 4324133). The relaxed volume is 0.3% smaller. In the measured cell, the relaxed fractional coordinates put every atom within 0.02 Å of its measured place.", "Measured: volume 26.25 Å³/atom (296 K, diffraction)."], "notes_on_the_results": {"notes": ["Through its 4 to 5 S, each Tl shares edges with 3 to 5 Tl and 2 to 3 Hf, and corners with 7 to 9 Tl (Tl–S–Tl 71 to 167°) and 1 to 2 Hf. Through its 6 S, each Hf shares edges with 10 Tl and 2 Hf, and corners with 6 Tl.", "Learned potentials relaxed some other structures of this formula and put them higher, and DFT didn't calculate them, so one may still be lower. The nearest is in space group R-3, and is estimated to lie about 45 meV per atom higher.", "The relaxed crystal is itself among the listed phases, one from the Materials Project, and the Materials Project or the COD lists a sample in its space group.", "No moments survive from a start with parallel spins.", "The band gap is indirect, from the zone-boundary point k = (0.5, −0.5, 0) to the zone-boundary point k = (0.5, 0, 0). The least direct gap lies at the zone-boundary point k = (0.5, 0, 0). Here k is in the reciprocal axes of the conventional cell.", "Its band edges weren't searched for again with spin–orbit coupling, so its gap with that may be too wide."], "on_the_method": {"known_error": "On compounds with a large volume per atom in our tests, it missed measured formation enthalpies by 0.06 eV per atom and volumes by 1.7% on average. Its competing phases and elements may have used any of our builds. Put on one zero, their energies agreed within 0.13 meV per atom in nine of ten, but about one magnetic run in fifty ended in another state."}}, "run_times": {"relaxation_and_ground_state": ["The learned potential PET-MAD, first guess at the structure, which DFT may not use (45 atoms): 11 s on 4 vCPUs (AMD EPYC).", "Our DFT code, r²SCAN+rVV10 single point, 3 runs (45 atoms): from 12 s (9 k-points) to 30 s (40 k-points) on 16 vCPUs (AMD EPYC), summing to 66 s.", "Our DFT code, r²SCAN+rVV10 relaxation (45 atoms, 12 k-points, 6 steps): 27 s on 16 vCPUs (AMD EPYC).", "Our DFT code, r²SCAN+rVV10 single point with band energies, 3 runs (45 atoms, 12 k-points): from 31 s (bands at 29 k-points) to 52 s (bands at 54 k-points) on 16 vCPUs (AMD EPYC), summing to 2.0 min.", "Our DFT code, r²SCAN+rVV10+SOC single point with band energies (45 atoms, 9 k-points, bands at 14 k-points): 73 s on 16 vCPUs (AMD EPYC).", "Together these used 77 vCPU-minutes."]}}